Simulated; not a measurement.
{"series": "Responses to fields and strains: Fluorite oxides with 2 Al on cation sites and 1 anion vacancy, in a cell of 32 formula units, as a (001) film at +2% strain", "what_changes": "the host", "about": "These values are gathered from the members' own records, and the series may have further members that aren't given here. A pair of members is compared in the methods that have both. The methods disagree on it if two put it in opposite orders, each by more than any stated margin, and it's otherwise too close to tell if one is within that margin. Signs are counted likewise. A percentage is null where the mean size is within the margin. Agreement between methods doesn't show that they're right.", "quantities": [{"quantity": "the polar phase's static permittivity normal to the film", "methods_and_checks": ["DFT, for one domain at 0 K, from structures that the learned potential PET-MAD proposed. Each functional has its own relaxations. Against measurements, the static permittivity of stress-free cells in r²SCAN+rVV10 had errors of −31 to +145% (8 values) in HfO2 and its alloys and −11 to +27% (6 values) in ZrO2 and its alloys."], "members": [{"member": "Hf0.5Zr0.5O2", "r²SCAN+rVV10": 30.3, "PBEsol": 30.7, "LDA": 29.3}, {"member": "HfO2", "r²SCAN+rVV10": 26.0, "PBEsol": 27.0, "LDA": 25.4}, {"member": "ZrO2", "note": "In r²SCAN+rVV10 the polar cell lies 26% of the way from the pure phase to the tetragonal phase, so its piezoelectric constants can be far from an undistorted one's.", "r²SCAN+rVV10": 35.0, "PBEsol": 35.6, "LDA": 35.8}], "agreement": {"margin": 0.4, "all methods": {"on_each_member's_sign": {"agree": 3, "disagree": 0}, "on_each_pair's_order": {"agree": 3, "disagree": 0}}, "PBEsol against r²SCAN+rVV10": {"on_each_member's_sign": {"agree": 3, "disagree": 0}, "on_each_pair's_order": {"agree": 3, "disagree": 0}, "mean_difference": 0.667, "mean_absolute_difference_as_percent_of_the_mean_size": 2.2, "mean_absolute_difference_in_changes_between_members_as_percent_of_their_mean_size": 6.7}, "LDA against r²SCAN+rVV10": {"on_each_member's_sign": {"agree": 3, "disagree": 0}, "on_each_pair's_order": {"agree": 3, "disagree": 0}, "mean_difference": -0.267, "mean_absolute_difference_as_percent_of_the_mean_size": 2.6, "mean_absolute_difference_in_changes_between_members_as_percent_of_their_mean_size": 20.0}}}, {"quantity": "the polar phase's e33, in C/m²", "methods_and_checks": ["DFT, for one domain at 0 K, from structures that the learned potential PET-MAD proposed. Each functional has its own relaxations. Signs are for an axis along the polarisation, as counted from the fluorite structure. This quantity wasn't checked against measurements in HfO2 or ZrO2."], "members": [{"member": "Hf0.5Zr0.5O2", "r²SCAN+rVV10": -1.81, "PBEsol": -1.77, "LDA": -1.81}, {"member": "HfO2", "r²SCAN+rVV10": -1.79, "PBEsol": -1.77, "LDA": -1.78}, {"member": "ZrO2", "note": "In r²SCAN+rVV10 the polar cell lies 26% of the way from the pure phase to the tetragonal phase, so its piezoelectric constants can be far from an undistorted one's.", "r²SCAN+rVV10": -1.63, "PBEsol": -1.65, "LDA": -1.8}], "agreement": {"margin": 0.015, "all methods": {"on_each_member's_sign": {"agree": 3, "disagree": 0}, "on_each_pair's_order": {"agree": 0, "disagree": 1, "too_close_to_tell": 2}}, "PBEsol against r²SCAN+rVV10": {"on_each_member's_sign": {"agree": 3, "disagree": 0}, "on_each_pair's_order": {"agree": 2, "disagree": 0, "too_close_to_tell": 1}, "mean_difference": 0.0133, "mean_absolute_difference_as_percent_of_the_mean_size": 1.5, "mean_absolute_difference_in_changes_between_members_as_percent_of_their_mean_size": 33.3}, "LDA against r²SCAN+rVV10": {"on_each_member's_sign": {"agree": 3, "disagree": 0}, "on_each_pair's_order": {"agree": 1, "disagree": 1, "too_close_to_tell": 1}, "mean_difference": -0.0533, "mean_absolute_difference_as_percent_of_the_mean_size": 3.4, "mean_absolute_difference_in_changes_between_members_as_percent_of_their_mean_size": 100.0}}}, {"quantity": "the polar phase's d33 with its plane clamped, in pm/V", "methods_and_checks": ["DFT, for one domain at 0 K, from structures that the learned potential PET-MAD proposed. Each functional has its own relaxations. Signs are for an axis along the polarisation, as counted from the fluorite structure. This quantity wasn't checked against measurements in HfO2 or ZrO2."], "members": [{"member": "Hf0.5Zr0.5O2", "note": "Its own record lists a doubt. The polar phase's softest strain has a modulus of 26 GPa in r²SCAN+rVV10, 28 GPa in PBEsol and 43 GPa in LDA, so the constants d that involve it are uncertain.", "r²SCAN+rVV10": -5.04, "PBEsol": -5.12, "LDA": -5.05}, {"member": "HfO2", "r²SCAN+rVV10": -4.84, "PBEsol": -5.03, "LDA": -4.89}, {"member": "ZrO2", "note": "In r²SCAN+rVV10 the polar cell lies 26% of the way from the pure phase to the tetragonal phase, so its piezoelectric constants can be far from an undistorted one's.", "r²SCAN+rVV10": -4.58, "PBEsol": -4.85, "LDA": -5.16}], "agreement": {"margin": 0.05, "all methods": {"on_each_member's_sign": {"agree": 3, "disagree": 0}, "on_each_pair's_order": {"agree": 1, "disagree": 2}}, "PBEsol against r²SCAN+rVV10": {"on_each_member's_sign": {"agree": 3, "disagree": 0}, "on_each_pair's_order": {"agree": 3, "disagree": 0}, "mean_difference": -0.18, "mean_absolute_difference_as_percent_of_the_mean_size": 3.7, "mean_absolute_difference_in_changes_between_members_as_percent_of_their_mean_size": 41.3}, "LDA against r²SCAN+rVV10": {"on_each_member's_sign": {"agree": 3, "disagree": 0}, "on_each_pair's_order": {"agree": 1, "disagree": 2}, "mean_difference": -0.213, "mean_absolute_difference_as_percent_of_the_mean_size": 4.4, "mean_absolute_difference_in_changes_between_members_as_percent_of_their_mean_size": 123.9}}}, {"quantity": "the monoclinic phase's static permittivity normal to the film, with its long axis (when stress-free) in the film's plane and its twofold axis in the film's plane", "methods_and_checks": ["DFT, for one domain at 0 K, from structures that the learned potential PET-MAD proposed. Each functional has its own relaxations. Against measurements, the static permittivity of stress-free cells in r²SCAN+rVV10 had errors of −31 to +145% (8 values) in HfO2 and its alloys and −11 to +27% (6 values) in ZrO2 and its alloys."], "members": [{"member": "Hf0.5Zr0.5O2", "r²SCAN+rVV10": 20.4, "r²SCAN": 20.7, "PBEsol": 21.3, "LDA": 20.3}, {"member": "HfO2", "r²SCAN+rVV10": 19.2, "r²SCAN": 19.6, "PBEsol": 20.2, "LDA": 19.4}, {"member": "ZrO2", "r²SCAN+rVV10": 21.5, "r²SCAN": 21.8, "PBEsol": 22.4, "LDA": 21.2}], "agreement": {"margin": 0.2, "all methods": {"on_each_member's_sign": {"agree": 3, "disagree": 0}, "on_each_pair's_order": {"agree": 3, "disagree": 0}}, "r²SCAN against r²SCAN+rVV10": {"on_each_member's_sign": {"agree": 3, "disagree": 0}, "on_each_pair's_order": {"agree": 3, "disagree": 0}, "mean_difference": 0.333, "mean_absolute_difference_as_percent_of_the_mean_size": 1.6, "mean_absolute_difference_in_changes_between_members_as_percent_of_their_mean_size": 4.3}, "PBEsol against r²SCAN+rVV10": {"on_each_member's_sign": {"agree": 3, "disagree": 0}, "on_each_pair's_order": {"agree": 3, "disagree": 0}, "mean_difference": 0.933, "mean_absolute_difference_as_percent_of_the_mean_size": 4.6, "mean_absolute_difference_in_changes_between_members_as_percent_of_their_mean_size": 4.3}, "LDA against r²SCAN+rVV10": {"on_each_member's_sign": {"agree": 3, "disagree": 0}, "on_each_pair's_order": {"agree": 3, "disagree": 0}, "mean_difference": -0.0667, "mean_absolute_difference_as_percent_of_the_mean_size": 1.0, "mean_absolute_difference_in_changes_between_members_as_percent_of_their_mean_size": 21.7}}}]}